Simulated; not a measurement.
{"formula": "SrLa2ZrO6", "space_group": "R3", "property": "elastic stiffness", "method": {"name": "r²SCAN, from the stresses under strains of about 1% with the atoms relaxed, at 0 K", "program": "dft", "known_error": "In our tests of r²SCAN on semiconductors and insulators without moments, the bulk modulus was typically 6% from the measured one (167 crystals), and the shear modulus 4%, mostly too high (57)."}, "notes": ["The constants are the independent ones, in Voigt's notation, with x along a and y in the plane of a and b.", "The first three moduli are a polycrystal's, as Hill's means of Reuss's and Voigt's bounds, and they give the sound speeds and the Debye temperature. The hydrostatic bulk modulus is a single crystal's, in the limit of zero pressure. The minimum conductivity is Cahill's estimate of what vibrations alone would carry in the same solid fully disordered, at high temperature, and isn't the crystal's.", "An elastically stable crystal can still have unstable vibrations.", "The remaining notes are on the crystal's structure and ground state.", "The gap in r²SCAN is typically 20 to 30% too narrow, by our tests."], "values": {"bulk_modulus_GPa": 110, "shear_modulus_GPa": 48.3, "young_modulus_GPa": 126, "poisson_ratio": 0.31, "elastically_stable": true, "elastic_constants_GPa": {"C11": 223, "C12": 119, "C13": 66.6, "C33": 118, "C44": 46.7, "C14": 3.0, "C15": 9.4}, "density_g_per_cm3": 5.73, "hydrostatic_bulk_modulus_GPa": 101, "bulk_modulus_bounds_GPa": [101, 119], "shear_modulus_bounds_GPa": [46.6, 49.9], "universal_anisotropy_index": 0.52, "bulk_over_shear_modulus": 2.28, "young_moduli_along_x_y_z_GPa": [145, 145, 92.3], "linear_compressibilities_along_x_y_z_per_TPa": [1.63, 1.63, 6.62], "longitudinal_sound_speed_km_per_s": 5.52, "transverse_sound_speed_km_per_s": 2.9, "mean_sound_speed_km_per_s": 3.25, "debye_temperature_K": 383, "minimum_lattice_thermal_conductivity_W_per_m_K": 0.99}, "structure": {"cell": {"a": 6.034, "c": 15.243}, "sites": [["Sr", "3a", 0, 0, 0], ["La", "3a", 0, 0, 0.2278], ["La", "3a", 0, 0, 0.7289], ["Zr", "3a", 0, 0, 0.5096], ["O", "9b", 0.0511, 0.3382, 0.1136], ["O", "9b", 0.0652, 0.6646, 0.271]], "relaxed_in": "r²SCAN", "starting_structure": "a calculated one from the Alexandria database"}, "ground_state": {"method": "r²SCAN", "program": "dft", "energy_above_hull_meV_per_atom": 67, "magnetic_order": "none"}, "run_times": {"this_property": ["r²SCAN relaxation in a fixed cell for the elastic constants, 5 runs (10 atoms, 5×5×5 k-mesh): from 8 s (3 steps) to 20 s (5 steps) on 16 vCPUs (AMD EPYC), summing to 87 s."]}}